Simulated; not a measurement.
{"material": "amorphous Hf₂Sc₂O₇ on 4H-SiC", "family": "amorphous insulators on GaN and silicon carbide", "design": {"channel": "4H-SiC", "host": "Sc", "guest": "Hf", "share": 0.5, "nitrogen": 0}, "what": "one cell of amorphous Hf₂Sc₂O₇", "formula": "Hf18Sc18O63", "method": "Quenched from the melt with the learned potential PET-MAD, which also gave the vibrations, and relaxed with its cell in r²SCAN (our DFT code). The gap with vibrations is from one snapshot, so its difference from the gap at rest is noisy. A gap is at Γ. It passes over one filled level for every 20 anions, and up to as many empty ones that are spread over fewer than ten atoms. The optical permittivity is from r²SCAN in VASP.", "check_against_measurements": {"summary": "Barriers for holes were compared with 18 photoemission values from three groups, mostly of simple oxides on GaN. A change of insulator within one group's values was 0.63 eV off, against 1.03 eV for predicting no change, but among the metal oxides alone it was hardly better than predicting no change. Barriers for electrons failed the same check (1.6 eV off, no better than no change), and oxynitrides, the interface's own dipole and the other properties are unchecked.", "properties": {"barrier for holes": {"bar": "missed, with an error in a change of 0.63 eV, where 0.5 was allowed and predicting no change gives 1.03", "least_change_taken_as_resolved": "0.65 eV"}}, "failed": {"barrier for electrons": "an error in a change of 1.63 eV, against a bar of 0.50 and 1.60 for predicting no change"}}, "known_limit": "Against 12 measured cases on GaN and SiC, ten of this method's conduction edges were within about 0.8 eV, as often high as low. MgO's was about 3 eV too low, and that of an oxide of Al and Ti 1.5 eV too high. So a change in the barrier for electrons between insulators was no better than predicting none.", "caveats": ["By our own rule, a cell is partly crystallised if its cations' strongest Bragg peak is over half a perfect crystal's. Glassy ones have 0.15 to 0.4 of it, and some lie between.", "The hybrid's gaps of these glasses can miss those of real films by about 2 eV either way. Silica's is 9.9 eV against a measured 8.9 (Afanas'ev and Stesmans, 2000), and MgO's barriers on GaN are 2.3 eV for holes and 0.1 for electrons, against a measured 1.2 and 2.8 (Supardan and colleagues, 2019)."], "quench_ps": 14.1, "partly_crystallised": false, "density_g_cm3": 6.116, "optical_permittivity_zz": 3.925, "gap_ev": {"r2scan": 4.497, "hse06": 5.71, "dielectric_dependent_pbe0": 6.527, "dielectric_dependent_pbe0_with_vibrations": 6.123}, "cations": {"Hf": {"anions_around": 6.056, "median_bond_angstrom": 2.082}, "Sc": {"anions_around": 6.167, "median_bond_angstrom": 2.149}}, "largest_force_left_ev_angstrom": 0.049, "structure_from_learned_potential": {"lattice_angstrom": [[11.111, 0.0, 0.0], [0.0, 11.111, 0.0], [0.0, 0.0, 11.111]], "sites_fractional": [["Sc", 0.3336, 0.8682, 0.8442], ["Sc", 0.8028, 0.3549, 0.242], ["O", 0.5758, 0.1702, 0.9291], ["Hf", 0.2987, 0.6026, 0.3733], ["Hf", 0.6634, 0.6643, 0.1255], ["O", 0.7196, 0.2381, 0.6878], ["Sc", 0.8695, 0.095, 0.3515], ["Hf", 0.0094, 0.8688, 0.1138], ["O", 0.7024, 0.8356, 0.0879], ["O", 0.0466, 0.131, 0.3555], ["Sc", 0.3062, 0.6758, 0.0524], ["O", 0.1448, 0.9131, 0.2323], ["O", 0.5114, 0.9791, 0.1339], ["Hf", 0.6822, 0.0123, 0.1454], ["O", 0.4294, 0.9263, 0.3788], ["O", 0.0619, 0.0551, 0.0437], ["O", 0.255, 0.7572, 0.4541], ["Sc", 0.1424, 0.0932, 0.2048], ["O", 0.3135, 0.0784, 0.179], ["O", 0.2034, 0.5335, 0.5474], ["Hf", 0.3505, 0.8863, 0.5451], ["Sc", 0.8523, 0.9629, 0.6103], ["O", 0.9047, 0.5144, 0.8027], ["O", 0.7192, 0.9829, 0.7505], ["O", 0.1621, 0.2817, 0.4737], ["O", 0.3624, 0.6813, 0.8688], ["O", 0.3447, 0.7042, 0.2295], ["O", 0.5742, 0.8108, 0.8622], ["Hf", 0.6025, 0.3172, 0.0308], ["O", 0.0431, 0.7066, 0.607], ["Sc", 0.1424, 0.3648, 0.6265], ["O", 0.1644, 0.9473, 0.8384], ["Hf", 0.6005, 0.8525, 0.6889], ["O", 0.7875, 0.2949, 0.9563], ["Hf", 0.2646, 0.6083, 0.7119], ["Sc", 0.555, 0.5662, 0.5649], ["Sc", 0.0754, 0.3259, 0.322], ["Sc", 0.0896, 0.118, 0.5355], ["O", 0.1188, 0.7143, 0.0979], ["Hf", 0.086, 0.836, 0.4844], ["O", 0.1799, 0.279, 0.1884], ["O", 0.6873, 0.207, 0.1555], ["Sc", 0.8239, 0.6212, 0.668], ["Sc", 0.0178, 0.5627, 0.4774], ["Hf", 0.5935, 0.8597, 0.3941], ["Sc", 0.0796, 0.4976, 0.9007], ["O", 0.9232, 0.9082, 0.4293], ["O", 0.6644, 0.7201, 0.306], ["O", 0.8939, 0.7223, 0.183], ["O", 0.5053, 0.7696, 0.5406], ["O", 0.035, 0.7026, 0.3593], ["O", 0.7776, 0.2654, 0.3934], ["O", 0.0286, 0.9407, 0.637], ["O", 0.9331, 0.2473, 0.1979], ["O", 0.9543, 0.504, 0.0478], ["O", 0.5074, 0.6356, 0.0494], ["Sc", 0.3394, 0.9016, 0.2066], ["Hf", 0.0438, 0.8144, 0.7778], ["O", 0.7073, 0.4725, 0.1282], ["O", 0.2237, 0.5025, 0.0273], ["Sc", 0.7686, 0.8487, 0.9134], ["O", 0.0907, 0.3032, 0.9412], ["O", 0.8484, 0.6393, 0.4923], ["O", 0.6487, 0.6667, 0.7023], ["O", 0.9372, 0.4659, 0.3142], ["O", 0.2801, 0.163, 0.9368], ["O", 0.4422, 0.5536, 0.7044], ["O", 0.4296, 0.2965, 0.0744], ["O", 0.615, 0.4535, 0.9018], ["O", 0.7079, 0.4679, 0.5809], ["O", 0.9689, 0.4087, 0.5757], ["O", 0.1333, 0.1937, 0.6959], ["O", 0.7338, 0.6517, 0.9504], ["O", 0.9265, 0.1292, 0.8505], ["O", 0.4427, 0.9446, 0.6962], ["O", 0.1609, 0.5056, 0.3002], ["O", 0.2608, 0.7947, 0.6838], ["Hf", 0.0295, 0.5913, 0.1912], ["Hf", 0.8041, 0.4803, 0.944], ["O", 0.2064, 0.9827, 0.4986], ["O", 0.8855, 0.0009, 0.1845], ["O", 0.9543, 0.8434, 0.9425], ["O", 0.7065, 0.8778, 0.5351], ["Hf", 0.1114, 0.1263, 0.8617], ["O", 0.3259, 0.8604, 0.0249], ["Hf", 0.7392, 0.1482, 0.835], ["Hf", 0.8068, 0.3203, 0.5609], ["Sc", 0.9048, 0.1483, 0.0475], ["Hf", 0.5412, 0.6229, 0.8609], ["O", 0.4496, 0.5373, 0.4264], ["O", 0.8959, 0.1277, 0.5431], ["O", 0.857, 0.7931, 0.7396], ["O", 0.768, 0.0295, 0.9832], ["Hf", 0.2471, 0.3246, 0.0355], ["O", 0.1255, 0.6629, 0.8343], ["O", 0.2033, 0.4496, 0.7749], ["Sc", 0.4189, 0.1077, 0.0391], ["Sc", 0.8497, 0.755, 0.3604], ["O", 0.6969, 0.9914, 0.3267]]}, "structure_after_r2scan": {"lattice_angstrom": [[11.134, -0.085, -0.102], [-0.085, 10.841, 0.128], [-0.102, 0.128, 11.316]], "sites_fractional": [["Sc", 0.332, 0.8704, 0.8365], ["Sc", 0.8002, 0.3527, 0.2424], ["O", 0.5782, 0.158, 0.9347], ["Hf", 0.2956, 0.6025, 0.375], ["Hf", 0.6568, 0.6629, 0.1264], ["O", 0.718, 0.2305, 0.6846], ["Sc", 0.8748, 0.0917, 0.3506], ["Hf", 0.0135, 0.8722, 0.1068], ["O", 0.7019, 0.8351, 0.0823], ["O", 0.0522, 0.1283, 0.3556], ["Sc", 0.3095, 0.6772, 0.05], ["O", 0.1503, 0.9086, 0.2258], ["O", 0.5167, 0.9761, 0.1488], ["Hf", 0.6887, 0.0104, 0.1434], ["O", 0.4325, 0.9325, 0.3796], ["O", 0.0659, 0.0558, 0.0429], ["O", 0.255, 0.7611, 0.449], ["Sc", 0.145, 0.0916, 0.2079], ["O", 0.3145, 0.0796, 0.1717], ["O", 0.1996, 0.5372, 0.5497], ["Hf", 0.3527, 0.8894, 0.5404], ["Sc", 0.8524, 0.9657, 0.6145], ["O", 0.9038, 0.5209, 0.8104], ["O", 0.7222, 0.9803, 0.7562], ["O", 0.1436, 0.2946, 0.4773], ["O", 0.3606, 0.6846, 0.867], ["O", 0.3464, 0.7035, 0.2279], ["O", 0.5745, 0.8101, 0.8584], ["Hf", 0.6024, 0.311, 0.0298], ["O", 0.0329, 0.6996, 0.6118], ["Sc", 0.1294, 0.3691, 0.6311], ["O", 0.1629, 0.9445, 0.8385], ["Hf", 0.6013, 0.8518, 0.6871], ["O", 0.7891, 0.295, 0.9556], ["Hf", 0.2622, 0.6075, 0.7143], ["Sc", 0.5491, 0.5632, 0.57], ["Sc", 0.0756, 0.3271, 0.3165], ["Sc", 0.0891, 0.1195, 0.5367], ["O", 0.1214, 0.7121, 0.0949], ["Hf", 0.0869, 0.8325, 0.4948], ["O", 0.1849, 0.2802, 0.1905], ["O", 0.694, 0.2068, 0.1564], ["Sc", 0.8253, 0.6162, 0.6621], ["Sc", 0.0064, 0.5607, 0.4754], ["Hf", 0.5938, 0.8604, 0.3938], ["Sc", 0.0805, 0.4961, 0.9073], ["O", 0.9271, 0.9123, 0.4367], ["O", 0.6606, 0.7219, 0.3017], ["O", 0.8968, 0.7271, 0.1826], ["O", 0.5062, 0.767, 0.5392], ["O", 0.0332, 0.7066, 0.3635], ["O", 0.7747, 0.2606, 0.3915], ["O", 0.03, 0.942, 0.6394], ["O", 0.9349, 0.2495, 0.1995], ["O", 0.9563, 0.5029, 0.0522], ["O", 0.5027, 0.6318, 0.0466], ["Sc", 0.3428, 0.9003, 0.2104], ["Hf", 0.0386, 0.8113, 0.7795], ["O", 0.7073, 0.4728, 0.1275], ["O", 0.2346, 0.4995, 0.0211], ["Sc", 0.7686, 0.8488, 0.9116], ["O", 0.0883, 0.2981, 0.9504], ["O", 0.842, 0.6463, 0.4861], ["O", 0.6492, 0.6627, 0.7036], ["O", 0.9361, 0.466, 0.3178], ["O", 0.2822, 0.1632, 0.9311], ["O", 0.4382, 0.5524, 0.7093], ["O", 0.4335, 0.2895, 0.0725], ["O", 0.6145, 0.45, 0.9026], ["O", 0.7026, 0.4659, 0.5776], ["O", 0.9535, 0.4182, 0.5891], ["O", 0.1329, 0.1943, 0.6964], ["O", 0.7289, 0.6533, 0.9537], ["O", 0.9277, 0.1324, 0.8463], ["O", 0.4438, 0.9438, 0.6918], ["O", 0.1609, 0.5076, 0.2956], ["O", 0.2556, 0.7957, 0.6747], ["Hf", 0.0265, 0.5952, 0.1934], ["Hf", 0.8053, 0.4851, 0.9481], ["O", 0.2078, 0.9866, 0.5002], ["O", 0.8938, 0.9987, 0.1848], ["O", 0.9534, 0.8401, 0.9394], ["O", 0.7003, 0.8943, 0.5364], ["Hf", 0.1128, 0.1265, 0.861], ["O", 0.339, 0.8748, 0.0181], ["Hf", 0.7419, 0.1486, 0.8374], ["Hf", 0.801, 0.3154, 0.5576], ["Sc", 0.9132, 0.1585, 0.0443], ["Hf", 0.5393, 0.6212, 0.8611], ["O", 0.4433, 0.533, 0.4323], ["O", 0.8995, 0.1331, 0.5423], ["O", 0.8541, 0.7925, 0.736], ["O", 0.7784, 0.0317, 0.9858], ["Hf", 0.2534, 0.3181, 0.0385], ["O", 0.1289, 0.6644, 0.8368], ["O", 0.1939, 0.4478, 0.7773], ["Sc", 0.4175, 0.0879, 0.0326], ["Sc", 0.8502, 0.7665, 0.3534], ["O", 0.7113, 0.9807, 0.3212]]}, "run_times": ["r²SCAN and HSE06 on the channel's crystal in our DFT code (8 atoms): 8 s on 16 vCPUs (Intel Xeon).", "melt, quench and vibrations of the glass with PET-MAD, 6 runs (99 atoms): 1,914 to 2,050 s each on 4 vCPUs (AMD EPYC).", "r²SCAN relaxation of the glass in our DFT code, 6 runs (99 atoms): 105 to 473 s each on 16 vCPUs (AMD EPYC, Intel Xeon).", "levels of the glass in our DFT code, once with HSE06 and twice with dielectric-dependent PBE0, 6 runs (99 atoms): 345 to 867 s each on 16 vCPUs (AMD EPYC, Intel Xeon).", "melt and quench of the insulator on the channel with PET-MAD, 10 runs (279 atoms): 714 to 1,307 s each on 16 vCPUs (AMD EPYC, Intel Xeon).", "r²SCAN relaxation of the stack in our DFT code, 10 runs (375 atoms): 202 to 486 s each on 16 vCPUs (AMD EPYC)."]}